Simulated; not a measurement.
{"formula": "Rb2MnSnO4", "space_group": "I-4", "property": "relaxed structure and formation energy", "method": {"name": "r²SCAN+U (U = 1.7 eV on Mn)", "program": "dft", "known_error": "On oxides and halides with a U in our tests, it missed measured formation enthalpies by 0.03 eV per atom and volumes by 1% on average. Its competing phases and elements may have used any of our builds. Put on one zero, their energies agreed within 0.13 meV per atom in nine of ten, but about one magnetic run in fifty ended in another state."}, "notes": ["A learned potential took the relaxation's first steps, and DFT finished it. No distortion of lower symmetry was looked for, except any that an order of spins or orbitals brings, so the crystal may be unstable against one.", "The values with spin–orbit coupling rest on a further run, with no atom moved and the spins started along c. All the others leave it out.", "The hull is built from a list of measured and predicted phases of these elements, in the same method. Most of those were relaxed by a learned potential and then loosely by DFT, which in a few left the potential's cell as it was.", "The energies of the metals with a U, and of O₂, F₂ and Cl₂, each have a shift that is fitted to measured formation enthalpies.", "A label such as Rb1 counts that element's sites, in the structure's order.", "The formation energy is relative to bcc Rb, Mn's fitted energy, grey Sn and O₂'s fitted energy.", "Our list of phases has no other structure of this formula, so none was compared.", "Its gap is called direct or indirect in the zone of the magnetic cell, which is twice as large as the crystal's primitive cell and folds its bands.", "In our tests on oxides of divalent Mn or Ni, the gap in r²SCAN with a U was mostly too narrow, by up to 1.8 eV.", "r²SCAN+U can choose the wrong magnetic order, or give one to a crystal that really has none."], "caution": "Some of these results are doubtful; see the notes after them.", "values": {"formation_energy_eV_per_atom": -1.836, "energy_above_hull_meV_per_atom": 30, "band_gap_eV": 1.44, "gap_is_direct": true, "least_direct_gap_eV": 1.44, "density_g_per_cm3": 4.56, "volume_Å3_per_atom": 18.61, "magnetic_order": "antiferromagnetic", "kind_of_order_is_decided_in_this_method": false, "net_moment_μB_per_formula_unit": 0.0, "formation_energy_with_spin_orbit_eV_per_atom": -1.833, "band_gap_with_spin_orbit_eV": 1.44, "dimensions_of_bonding": 3, "is_polar": false, "nearest_neighbours_Å": {"Sn–O": 1.96, "Mn–O": 2.04, "Rb–O": 2.83}, "neighbours": {"Rb1": "8 O (4 at 2.83 and 4 at 3.53 Å)", "Rb2": "8 O (4 at 2.94 and 4 at 3.39 Å)", "Mn": "4 O at 2.04 Å [MnO₄ tetrahedron, angles 103 to 124°]", "Sn": "4 O at 1.96 Å [SnO₄ tetrahedron, angles 106 to 116°]", "O": "1 Sn at 1.96 Å, 1 Mn at 2.04 Å (Sn–O–Mn 131°) and 4 Rb (2 at 2.83 to 2.94 and 2 at 3.39 to 3.53 Å)"}, "shortest_distances_of_other_pairs_Å": {"Rb–Rb": 3.65, "Rb–Mn": 3.65, "Rb–Sn": 3.65, "Mn–Sn": 3.65}, "lowest_mixture_of_other_formulas": [{"formula": "Rb2SnO3", "space_group": "Cmc2_1", "share_of_atoms": 0.75, "formation_energy_eV_per_atom": -1.83, "structure_is_from": "the Materials Project"}, {"formula": "MnO", "space_group": "Fm-3m", "share_of_atoms": 0.25, "formation_energy_eV_per_atom": -1.97, "structure_is_from": "the Materials Project"}], "energy_above_that_mixture_meV_per_atom": 30}, "structure": {"cell": {"a": 6.108, "c": 7.983}, "sites": [["Rb", "2a", 0, 0, 0], ["Rb", "2c", 0, 0.5, 0.25], ["Mn", "2b", 0, 0, 0.5], ["Sn", "2d", 0, 0.5, 0.75], ["O", "8g", 0.1352, 0.2627, 0.6202]], "relaxed_in": "r²SCAN+U (U = 1.7 eV on Mn)", "before_relaxation": {"source": "a calculated one from the Alexandria database", "space_group": "I-4", "cell": {"a": 6.142, "c": 8.326}, "sites": [["Rb", "2a", 0, 0, 0], ["Rb", "2c", 0, 0.5, 0.25], ["Mn", "2b", 0, 0, 0.5], ["Sn", "2d", 0, 0.5, 0.75], ["O", "8g", 0.1351, 0.2618, 0.622]]}}, "notes_on_the_results": {"notes": ["The lowest orders that were compared lie within 1 meV per magnetic atom of each other, so in this method the crystal would order only below about 10 K, if at all, unless other pairs of spins couple more strongly.", "Through its 4 O, Mn shares corners with 4 Sn. Through its 4 O, Sn shares corners with 4 Mn. That count leaves out Rb.", "The magnetic order is undecided, since the lowest states are too close to rank with confidence.", "The gap depends on the order: in r²SCAN+U and on the same k-points, another state, with a net moment of 5.0 μB per formula unit, has a gap that is 0.31 eV narrower.", "Occupations of the d shells' natural orbitals, out of 1 for each spin, with U = 1.7 eV on Mn: Mn, majority 1.00, 0.99 × 3, 0.98 and minority 0.09, 0.07 × 2, 0.04 × 2."]}, "run_times": {"relaxation_and_ground_state": ["The learned potential PET-OMat, first guess at the structure, which DFT may not use (8 atoms): 6 s on 4 vCPUs (AMD EPYC).", "r²SCAN+U single point, 5 runs (spin-polarised): from 12 s (16 atoms, 32 k-points, light settings) to 42 s (8 atoms, 288 k-points) on 4 vCPUs (Intel Xeon), summing to 1.7 min.", "r²SCAN+U single point, 2 runs (16 atoms, spin-polarised): 9 s (144 k-points) and 13 s (32 k-points, light settings) on 16 vCPUs.", "r²SCAN+U relaxation (8 atoms, 4×4×4 k-mesh, spin-polarised, 5 steps): 31 s on 4 vCPUs (Intel Xeon).", "r²SCAN+U single point with band energies, 2 runs (16 atoms, 144 k-points, spin-polarised): 37 s (bands at 20 k-points) and 65 s (bands at 78 k-points) on 16 vCPUs.", "r²SCAN+U single point with band energies (16 atoms, 24 k-points, bands at 12 k-points, spin-polarised): 38 s on 4 vCPUs (Intel Xeon).", "r²SCAN+U+SOC single point with band energies (16 atoms, 24 k-points, bands at 12 k-points): 9 s on 16 vCPUs (AMD EPYC).", "Together these used 47 vCPU-minutes."]}}